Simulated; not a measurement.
{"formula": "AgZn2GaSe4", "space_group": "I-42m", "property": "point defect", "of": {"defect": "Ag on Zn's site"}, "method": {"name": "HSE06 supercell at one k-point, with the atoms held where r²SCAN left them after a search in PBEsol, and corrected for its size", "program": "VASP 6.6.1, with our DFT code for the band gap and the permittivities, and pydefect 0.10.1 for the correction", "known_error": "This sort of defect wasn't checked systematically, but donors' levels deeper than 0.1 eV were 0.3 eV from measured ones on average, and anion vacancies' 0.5 eV."}, "notes": ["Charges from +3 to −3 were calculated, in a supercell of 48 atoms whose images lie 10.8 Å apart. There, at one mean-value k-point, away from Γ, VASP relaxed 20 defect structures with PBEsol, and then, with r²SCAN, the best at each charge that the defect held. A relaxation stops, often at its first step in the second functional, once it is predicted to gain under 4 meV more in the first or 8 meV in the second, and that gain is counted. One that runs out of steps may have up to 50 meV left. The size correction (after Kumagai and Oba) uses a static permittivity of 10.0 to 10.1 by axis.", "Where Ag has a partly filled d or f shell, its levels are less sure, since its structures and spins come from semilocal functionals, and a hybrid too can misplace such a shell.", "Each charge's spin was chosen at a k-point that splits degenerate levels, and in PBEsol unless another came close there, so a higher one may be the true one. Only the nearest neighbours are listed, so longer bonds may be left out.", "The remaining notes are on the crystal's structure and ground state.", "r²SCAN puts Cu's and Ag's filled d levels too high, so such a compound's gap is typically 0.6 to 1.1 eV too narrow, and can close."], "caution": "Some of these results are doubtful; see the notes after them.", "structure": {"cell": {"a": 5.823, "c": 11.212}, "sites": [["Ag", "2a", 0, 0, 0], ["Zn", "4d", 0, 0.5, 0.25], ["Ga", "2b", 0, 0, 0.5], ["Se", "8i", 0.2346, 0.2346, 0.3707]], "relaxed_in": "r²SCAN", "starting_structure": "a calculated one from the Materials Project"}, "values": {"host_band_gap_eV": 1.84, "stable_charges": [0, -1], "transition_levels": [{"charges": "0/-1", "above_valence_band_eV": 0.44, "below_conduction_band_eV": 1.4}]}, "ground_state": {"method": "r²SCAN", "program": "our DFT code", "energy_above_hull_meV_per_atom": 9, "magnetic_order": "none"}, "notes_on_the_results": {"notes": ["VASP then ran HSE06 on three of the defect's structures and on the perfect cell, with the atoms held. Those are the states that were stable in r²SCAN or might become so, with any other spin that lay lowest in PBEsol but that neither of the two could hold, and the hybrid hasn't tested any other charge. The valence-band top is the perfect cell's highest level, moved by r²SCAN's step from its k-point to the true top, and the gap of 1.8 eV is HSE06's by our DFT code.", "A carrier is widely spread in the hybrid. In so small a cell its exchange with itself and the size correction then make its level too deep, so that isn't settled.", "A charge of +1 isn't counted, since its last carriers are probably the band's own, which only so small a cell holds near the defect.", "As the Fermi level rises through the gap, the defect's charge seems to go from +1 to 0, then −1. (+1/0) isn't settled, and came out 0.01 eV above the valence-band top and 1.82 eV below the conduction-band bottom. (0/−1) lies 0.44 eV above the valence-band top and 1.40 eV below the conduction-band bottom.", "Counting from the valence-band top, the study from r²SCAN's energies, in the same gap, has (0/−1) at 0.64 eV.", "At a charge of −1, it has 4 Se at 2.62 Å, where Zn had 4 Se at 2.47 Å. At a charge of 0, with one unpaired electron and 62% of the atoms' spin on five Se and one Ag, it has 4 Se at 2.60 Å, where Zn had 4 Se at 2.47 Å. At a charge of +1, with two unpaired electrons and 57% of the atoms' spin on six Se and one Ag, it has 4 Se at 2.60 Å, where Zn had 4 Se at 2.47 Å.", "At a charge of +1 a carrier has a wide orbital, which in so small a cell gains up to 0.11 eV too much by exchange with itself, so it may be bound that much less.", "The remaining notes are on the crystal's structure and ground state.", "Learned potentials relaxed some other structures of this formula and put them higher, and DFT didn't calculate them, so one may still be lower."]}, "run_times": {"this_property": ["Our DFT code, r²SCAN single point (8 atoms, 75 k-points): 5 s on 4 vCPUs (Intel Xeon 6975P-C).", "Our DFT code, HSE06 single point (8 atoms, 75 k-points): 35 s on 16 vCPUs (AMD EPYC).", "Our DFT code, r²SCAN single point with band energies (8 atoms, 5×5×5 k-mesh, bands at 4 k-points): 9 s on 4 vCPUs (AMD EPYC).", "Our DFT code, r²SCAN DFPT Γ-point phonons, permittivity and Born charges with their ground state (8 atoms, 147 k-points, 8×8×8 k-mesh for the density and further k-points of its own for the field's response): 74 s on 16 vCPUs (AMD EPYC).", "pydefect, finite-size charge corrections, 29 runs: 2 to 3 s each on 4 vCPUs, summing to 61 s.", "Its runs, timed or not, include those on the perfect crystal, and the semilocal search for the defect's structures."]}}